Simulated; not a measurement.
{"material": "Fd-3m LaMg₂(100) on Fm-3m Ag(100)", "family": "joints between two conductors", "design": {"substrate": "Ag", "film": "LaMg2", "fit": 1}, "method": "One abrupt interface between two stoichiometric slabs in vacuum, at 0 K, with the film strained to the substrate. Indices are on the axes of each space group's standard setting. Each crystal was relaxed beforehand in r²SCAN+rVV10 in VASP. The learned potential PET-MAD ranked its faces and endings, and with D3 chose the arrangement, and but for magnetic metals and some other magnets set the film's thinning and inner displacements and each slab's far face, which DFT holds as they are. r²SCAN+rVV10 in our DFT code (PAW, 480 eV, dipole correction) relaxed up to 6 Å on each side of the interface, and the same atoms of each slab alone, for up to three pairs of endings. The values are those of the pair with the highest work of separation less the cost of its two cuts, which is the potential's less what the bare slabs gain in DFT.", "check_against_measurements": {"summary": "The works were compared with published values for 30 pairs. The 6 pairs of solid elements, whose values rest on estimated surface energies, were 0.27 J/m² off (root mean square), but the 24 of a metal on a carbide, nitride or boride, mostly measured as liquid drops and then raised by 28% (the median by which the solid metals' calculated surface energies exceed their liquids' measured surface tensions), were 1.3 J/m² too high on average, and their differences hardly beat predicting none (1.15 against 1.26 J/m²). The work functions of 41 faces, nearly all of elements, were 0.31 eV off, and 0.11 eV too low on average. Works between other compounds, and the distance, are unchecked. About a fifth of the library was added after this comparison: most of its magnets, ordered alloys and semimetals, every crystal of over 24 atoms, and those with Pr, Nd or a noble gas.", "properties": {"work of separation": {"bar": "missed, with an error in a change of 1.18 J/m², against a bar of 0.45 and 1.44 for predicting no change", "least_change_taken_as_resolved": "1.45 J/m²"}, "contact potential": {"bar": "missed, with an error in a change of 0.41 eV, against a bar of 0.30 and 0.82 for predicting no change", "least_change_taken_as_resolved": "0.45 eV"}}}, "warnings": ["Nothing tests how far the two crystals would react in time, or whether this interface could be grown. Other faces, endings or oxygen contents can give very different values."], "caution": "Some of these results are doubtful; see the notes after them.", "substrate": {"formula": "Ag", "space_group": "Fm-3m", "lattice_lengths_A": [4.083, 4.083, 4.083], "face": "(100)", "cells_in_the_ending": 1, "outer_planes_before_relaxing": "Ag, Ag at 2.0 Å", "bare_work_function_eV": 4.32}, "film": {"formula": "LaMg2", "space_group": "Fd-3m", "lattice_lengths_A": [8.759, 8.759, 8.759], "face": "(100)", "cells_in_the_ending": 1, "outer_planes_before_relaxing": "Mg, La at 1.1 Å, Mg₂ at 2.2 Å (the cut goes through a plane of Mg₂, and leaves it partly filled, with Mg)", "on_the_relaxed_bare_face": "each element's outermost atom lies at a depth of 0.0 Å for Mg and 1.1 Å for La", "note": "The lattice lengths are the unstrained crystal's, and the bare levels the strained film's.", "bare_work_function_eV": 3.35}, "fit": "2 cells of LaMg₂(100) on 9 of Ag(100), with [010] along [011], in 75.0 Å² and 90 atoms; the film is strained by −1.1% and −1.1% in the plane and +0.8% along its normal", "values": {"work_of_separation_J_per_m2": 1.97, "shortest_distance_across_A": 2.67, "contact_potential_eV": -0.97}, "standard_errors": {}, "definitions": {"work_of_separation_J_per_m2": "The energy to part the interface into two relaxed slabs, with the film still strained.", "shortest_distance_across_A": "The shortest distance between an atom of the substrate and one of the film.", "contact_potential_eV": "The film's work function less the substrate's, on the bare faces that join."}, "search": ["the learned potential PET-MAD, with D3's dispersion, relaxed 30 placings of 3 pairs of endings, and has a work of separation of 2.14 J/m² for this one", "LaMg₂ ends, before relaxing and in one cell of its face, in Mg, La at 1.1 Å, Mg₂ at 2.2 Å (the cut goes through a plane of Mg₂, and leaves it partly filled, with Mg)"], "other_endings": ["in the same DFT with LaMg₂ ending in La, Mg₂ at 1.1 Å, La at 2.2 Å, which ranks 0.10 J/m² behind: contact potential −1.40 eV and work of separation 1.79 J/m², with a bare work function of 2.91 eV for LaMg₂ and Mg–Ag nearest across (its joined cell's furthest atom, of Ag, moved 0.85 Å)", "in the same DFT with LaMg₂ ending in Mg₂, La at 1.1 Å, Mg₂ at 2.2 Å, which ranks 0.12 J/m² behind: contact potential −0.77 eV and work of separation 1.78 J/m², with a bare work function of 3.55 eV for LaMg₂ and Mg–Ag nearest across (its joined cell's furthest atom, of Ag, moved 1.44 Å; less sure, for a rearranged joined cell and the start of a reaction or of mixing)"], "bonding": "shortest distance across 2.67 Å (Mg–Ag, the film's atom first); contacts within 1.17 times their covalent radii and 0.7 Å of both atoms' shortest: Mg–Ag 30.7 per nm² at 2.67–3.34 Å, La–Ag 12.0 per nm² at 3.05–3.36 Å", "structure": {"cell_A": [[8.661, 0.0, 0.0], [0.0, 8.661, 0.0], [0.0, 0.0, 38.4]], "symbols": "Ag Ag Ag Ag Ag Ag Ag Ag Ag Ag Ag Ag Ag Ag Ag Ag Ag Ag Ag Ag Ag Ag Ag Ag Ag Ag Ag Ag Ag Ag Ag Ag Ag Ag Ag Ag Ag Ag Ag Ag Ag Ag Ag Ag Ag Ag Ag Ag Ag Ag Ag Ag Ag Ag Mg La Mg Mg La Mg Mg La Mg Mg La Mg Mg La Mg Mg La Mg Mg La Mg Mg La Mg Mg La Mg Mg La Mg Mg La Mg Mg La Mg", "substrate_atoms": 54, "positions_from_the_learned_potential_A": [[1.44, 1.45, 7.17], [8.66, 8.66, 9.18], [1.44, 1.45, 11.22], [8.66, 0.0, 13.25], [1.37, 1.41, 15.32], [0.25, 8.49, 17.67], [1.44, 4.33, 7.17], [8.66, 2.89, 9.18], [1.44, 4.33, 11.22], [8.65, 2.88, 13.25], [1.41, 4.29, 15.23], [8.39, 2.64, 17.61], [1.44, 7.22, 7.17], [8.66, 5.77, 9.18], [1.44, 7.22, 11.22], [8.64, 5.78, 13.27], [1.46, 7.21, 15.25], [0.01, 5.7, 17.17], [4.33, 1.45, 7.17], [2.89, 8.66, 9.18], [4.33, 1.45, 11.22], [2.9, 0.02, 13.27], [4.44, 1.48, 15.37], [2.94, 0.01, 17.18], [4.33, 4.33, 7.17], [2.89, 2.89, 9.18], [4.33, 4.33, 11.22], [2.89, 2.86, 13.27], [4.32, 4.34, 15.25], [2.81, 2.88, 17.17], [4.33, 7.22, 7.17], [2.89, 5.77, 9.18], [4.33, 7.22, 11.22], [2.89, 5.78, 13.24], [4.38, 7.26, 15.25], [2.9, 5.77, 17.3], [7.21, 1.45, 7.17], [5.77, 8.66, 9.18], [7.22, 1.45, 11.22], [5.79, 0.02, 13.27], [7.22, 1.44, 15.36], [4.45, 7.33, 19.03], [7.21, 4.33, 7.17], [5.77, 2.89, 9.18], [7.22, 4.33, 11.22], [5.78, 2.89, 13.25], [7.19, 4.25, 15.32], [5.58, 3.14, 17.69], [7.21, 7.22, 7.17], [5.77, 5.77, 9.18], [7.22, 7.22, 11.22], [5.8, 5.79, 13.28], [7.25, 7.32, 15.36], [5.79, 5.83, 17.18], [8.45, 7.0, 31.23], [5.39, 8.27, 30.22], [2.15, 7.22, 29.29], [4.32, 5.05, 29.29], [3.26, 1.84, 28.21], [4.32, 7.22, 27.08], [2.16, 5.06, 27.08], [1.09, 8.32, 25.95], [6.5, 7.23, 24.91], [4.33, 0.74, 24.91], [3.2, 6.1, 23.6], [0.03, 7.28, 22.71], [2.17, 0.7, 22.72], [5.55, 8.45, 21.67], [2.0, 7.07, 20.2], [4.19, 4.88, 20.2], [3.53, 1.56, 19.8], [1.36, 4.24, 18.99], [4.12, 2.67, 31.23], [1.06, 3.94, 30.22], [6.48, 2.89, 29.29], [8.65, 0.72, 29.29], [7.59, 6.17, 28.21], [8.65, 2.89, 27.08], [6.49, 0.73, 27.08], [5.42, 3.99, 25.95], [2.17, 2.9, 24.91], [0.0, 5.07, 24.91], [7.57, 1.81, 23.66], [4.38, 2.93, 22.71], [6.46, 5.07, 22.72], [1.11, 4.01, 22.02], [6.7, 2.98, 20.3], [0.1, 0.93, 20.29], [7.35, 6.4, 19.79], [6.18, 0.41, 17.8]], "relaxed_positions_A": [[1.44, 1.45, 7.17], [8.66, 8.66, 9.18], [1.44, 1.45, 11.22], [8.67, -0.01, 13.26], [1.36, 1.4, 15.34], [0.29, 8.45, 17.74], [1.44, 4.33, 7.17], [8.66, 2.89, 9.18], [1.44, 4.33, 11.22], [8.64, 2.87, 13.25], [1.41, 4.3, 15.22], [8.37, 2.61, 17.62], [1.44, 7.22, 7.17], [8.66, 5.77, 9.18], [1.44, 7.22, 11.22], [8.64, 5.78, 13.27], [1.47, 7.2, 15.28], [0.01, 5.67, 17.17], [4.33, 1.45, 7.17], [2.89, 8.66, 9.18], [4.33, 1.45, 11.22], [2.9, 0.03, 13.29], [4.43, 1.5, 15.37], [2.97, -0.0, 17.2], [4.33, 4.33, 7.17], [2.89, 2.89, 9.18], [4.33, 4.33, 11.22], [2.89, 2.86, 13.27], [4.31, 4.36, 15.28], [2.78, 2.9, 17.17], [4.33, 7.22, 7.17], [2.89, 5.77, 9.18], [4.33, 7.22, 11.22], [2.89, 5.78, 13.25], [4.37, 7.26, 15.25], [2.89, 5.78, 17.36], [7.21, 1.45, 7.17], [5.77, 8.66, 9.18], [7.22, 1.45, 11.22], [5.79, 0.02, 13.27], [7.22, 1.45, 15.34], [4.47, 7.36, 19.09], [7.21, 4.33, 7.17], [5.77, 2.89, 9.18], [7.22, 4.33, 11.22], [5.77, 2.89, 13.26], [7.18, 4.25, 15.34], [5.56, 3.18, 17.75], [7.21, 7.22, 7.17], [5.77, 5.77, 9.18], [7.22, 7.22, 11.22], [5.8, 5.79, 13.29], [7.27, 7.32, 15.37], [5.77, 5.86, 17.19], [8.44, 7.0, 31.42], [5.38, 8.26, 30.41], [2.14, 7.21, 29.48], [4.32, 5.04, 29.48], [3.26, 1.83, 28.4], [4.32, 7.21, 27.28], [2.16, 5.05, 27.27], [1.08, 8.31, 26.14], [6.49, 7.22, 25.1], [4.33, 0.73, 25.1], [3.26, 6.16, 23.73], [0.01, 7.27, 22.86], [2.16, 0.71, 22.88], [5.43, 8.33, 21.88], [1.98, 7.07, 20.27], [4.18, 4.87, 20.27], [3.47, 1.57, 19.84], [1.32, 4.2, 19.03], [4.11, 2.66, 31.42], [1.05, 3.93, 30.41], [6.47, 2.88, 29.48], [8.65, 0.71, 29.48], [7.59, 6.16, 28.4], [8.65, 2.88, 27.28], [6.49, 0.72, 27.27], [5.41, 3.98, 26.14], [2.16, 2.89, 25.1], [-0.0, 5.06, 25.1], [7.59, 1.83, 23.83], [4.37, 2.91, 22.86], [6.47, 5.06, 22.88], [1.07, 3.97, 22.13], [6.65, 2.94, 20.4], [0.05, 0.89, 20.4], [7.35, 6.36, 19.83], [6.18, 0.41, 17.74]], "largest_force_eV_per_A": 0.078}, "notes_on_the_results": {"warnings": ["The joined cell has rearranged, moving an atom of Ag in Ag by 2.5 Å and an atom of Mg in LaMg₂ by 1.3 Å, and another search could end elsewhere.", "The crystals have begun to react or mix, and the values include that. These atoms have lost at least half of their shortest bonds to their own crystal, and are bonded to the other: 1 Ag of Ag (from Ag to Mg).", "Alone, the slab of LaMg₂ has rearranged, moving an atom of Mg by 2.9 Å. Its bare levels are that slab's, and the work is measured against it.", "In the joined cell, through much of the slab of LaMg₂, some distances between neighbours have changed by about 0.3 Å beyond any strain, so it may no longer have the structure that is named."]}, "run_times": ["structure search with the learned potential PET-MAD and D3 (90 atoms): 214 s on 16 vCPUs (AMD EPYC).", "r²SCAN+rVV10 relaxation of a slab in our DFT code, 7 runs (36 to 90 atoms): 27 to 193 s each on 16 vCPUs (AMD EPYC).", "r²SCAN+rVV10 single point of a slab in our DFT code, 7 runs (36 to 90 atoms): 31 to 237 s each on 16 vCPUs (AMD EPYC, Intel Xeon)."]}